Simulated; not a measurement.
{"formula": "MgAu2In", "space_group": "Pm", "property": "relaxed structure and formation energy", "method": {"name": "r²SCAN", "program": "dft", "known_error": "On alloys and other crystals with few anions or none in our tests, it missed measured formation enthalpies by 0.05 eV per atom and volumes by 1.5% on average. Its competing phases and elements may have used any of our builds. Put on one zero, their energies agreed within 0.13 meV per atom in nine of ten, but about one magnetic run in fifty ended in another state."}, "notes": ["A learned potential took the relaxation's first steps, and DFT finished it. No distortion of lower symmetry was looked for, except any that an order of spins or orbitals brings, so the crystal may be unstable against one.", "The values with spin–orbit coupling rest on a further run, with no atom moved. All the others leave it out.", "The hull is built from a list of measured and predicted phases of these elements, in the same method. Most of those were relaxed by a learned potential and then loosely by DFT, which in a few left the potential's cell as it was.", "In our tests the cohesive energies of 22 transition metals missed by 0.4 eV per atom on average, and a compound carries its elements' errors in proportion.", "The states at the Fermi level are averaged over about 0.1 eV.", "A label such as Au1 counts that element's sites, in the structure's order.", "The crystal's structure is within 0.1 Å of space group Amm2.", "The formation energy is relative to hcp Mg, fcc Au and tetragonal In."], "values": {"formation_energy_eV_per_atom": -0.414, "energy_above_hull_meV_per_atom": 36, "cohesive_energy_eV_per_atom": 3.15, "band_gap_eV": 0.0, "states_at_fermi_level_per_eV_per_atom": 0.32, "unenhanced_sommerfeld_coefficient_mJ_per_K2_per_mol_of_atoms": 0.75, "density_g_per_cm3": 11.27, "volume_Å3_per_atom": 19.64, "magnetic_order": "none", "formation_energy_with_spin_orbit_eV_per_atom": -0.423, "band_gap_with_spin_orbit_eV": 0.0, "states_at_fermi_level_with_spin_orbit_per_eV_per_atom": 0.32, "dimensions_of_bonding": 3, "is_polar": true, "nearest_neighbours_Å": {"Au–In": 2.74, "Au–Au": 2.84, "Mg–Au": 2.84}, "neighbours": {"Mg": "7 Au at 2.84 to 2.99 Å, 2 Mg at 3.37 Å and 4 In (2 at 3.44 and 2 at 3.48 Å)", "Au1": "4 Au (2 at 2.84 and 2 at 3.37 Å), 3 Mg (1 at 2.84, 1 at 2.96 and 1 at 2.99 Å) and 4 In (2 at 2.87 and 2 at 2.88 Å)", "Au2": "3 In (1 at 2.74, 1 at 3.05 and 1 at 3.08 Å), 4 Au (2 at 2.84 and 2 at 3.37 Å) and 4 Mg (2 at 2.84 and 2 at 2.85 Å)", "In": "7 Au at 2.74 to 3.08 Å, 2 In at 3.37 Å and 4 Mg (2 at 3.44 and 2 at 3.48 Å)"}, "lowest_mixture_of_other_formulas": [{"formula": "Mg2Au3", "space_group": "I4/mmm", "share_of_atoms": 0.625, "formation_energy_eV_per_atom": -0.533, "structure_is_from": "Alexandria"}, {"formula": "AuIn2", "space_group": "Fm-3m", "share_of_atoms": 0.375, "formation_energy_eV_per_atom": -0.312, "structure_is_from": "the Materials Project"}], "energy_above_that_mixture_meV_per_atom": 36}, "structure": {"cell": {"a": 3.369, "b": 4.402, "c": 5.542, "beta": 107.09}, "sites": [["Mg", "1a", 0, 0, 0], ["Au", "1a", 0.2686, 0, 0.5364], ["Au", "1b", 0.4426, 0.5, 0.8758], ["In", "1b", 0.7014, 0.5, 0.3922]], "relaxed_in": "r²SCAN", "before_relaxation": {"source": "a calculated one from the Alexandria database", "space_group": "Pm", "cell": {"a": 3.371, "b": 4.468, "c": 5.578, "beta": 105.97}, "sites": [["Mg", "1a", 0, 0, 0], ["Au", "1a", 0.2733, 0, 0.5375], ["Au", "1b", 0.4493, 0.5, 0.8793], ["In", "1b", 0.7112, 0.5, 0.3948]]}}, "notes_on_the_results": {"notes": ["Another structure of this formula, one built by analogy with a form of MgAu₂Ga, in space group P6_3/mmc, lies 6 meV per atom below the crystal. That structure has a formation energy of −0.420 eV per atom and 19.9 Å³ per atom, and is listed with 8 atoms in its primitive cell. On its own mesh of k-points, that structure's gap is zero in r²SCAN.", "No lower state came from starting with parallel spins."]}, "run_times": {"relaxation_and_ground_state": ["The learned potential PET-MAD, first guess at the structure, which DFT may not use (4 atoms): 13 s on 4 vCPUs (Intel Xeon).", "r²SCAN single point, 4 runs (4 atoms): from 14 s (400 k-points, light settings) to 33 s (400 k-points, spin-polarised, light settings) on 4 vCPUs (Intel Xeon), summing to 97 s.", "r²SCAN relaxation (4 atoms, 480 k-points, 6 steps): 47 s on 4 vCPUs (Intel Xeon).", "r²SCAN relaxation (4 atoms, 2,700 k-points, 8 steps): 78 s on 16 vCPUs (Intel Xeon).", "r²SCAN single point with band energies (4 atoms, 588 k-points, bands at 723 k-points): 22 s on 16 vCPUs (Intel Xeon).", "r²SCAN single point with density of states (4 atoms, 1,764 k-points): 24 s on 16 vCPUs (Intel Xeon).", "r²SCAN+SOC single point with density of states (4 atoms, 1,764 k-points): 72 s on 16 vCPUs (Intel Xeon).", "Together these used 63 vCPU-minutes."]}}